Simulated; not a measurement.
{"formula": "Fe2P2O7", "space_group": "P2_1/c", "property": "lattice thermal conductivity", "of": {"temperature_K": 300}, "method": {"name": "the phonons' Boltzmann equation with three-phonon, four-phonon and isotope scattering but none by spins, and wave-like tunnelling between branches, on forces from r²SCAN+U", "program": "The DFT code, and phono3py 4.13, with our own scripts for the force constants, the four-phonon rates and the isotopes' scattering", "known_error": "In our test of r²SCAN near 300 K on 7 crystals with such strongly damped phonons, it was typically a factor of 1.4 from the measured value, and mostly too low. None of those was a metal or a magnet, or held hydrogen. Our first tests had four-phonon rates from the quartic constants alone. With this record's method, on r²SCAN's or r²SCAN+rVV10's forces from the DFT code, 68 crystals' conductivities near 300 K lay a median of 12% above their measured values, and missed them by a factor of 1.3 on average. Most of those have no molecular ion."}, "notes": ["The conductivity is a mean over directions, for the perfect lattice as it is at 0 K, whether or not that survives to this temperature.", "The force constants were fitted to the forces in 70 randomly displaced supercells, with Born charges found by perturbation theory with PBEsol+U, on the crystal as relaxed in that, with a U of 3.5 eV on Fe.", "The forces are those of the antiferromagnetic state that was calculated, at 0 K. Heat that the spins carry is left out, and so is their scattering of phonons. That scattering would lower the lattice's part, above all where the spins are disordered. In our test at 300 K, MnF₂, MnO and MnTe, and NiO and Fe₂O₃ with a U, came out at 0.7 to 1.4 times their measured conductivities, but Cr₂O₃ at 3.4 times.", "The strongest bonds set the cubic forces' share, which says little of a loosely held atom.", "The carriers' medians are weighted by the heat that each mode carries, and that of the free path needn't be the product of the other two. These medians follow whichever modes still carry the heat, so more scattering can raise them.", "Branches are counted from the lowest at each wavevector.", "The phonons' mesh has 315 wavevectors, and a listed mode's share of the heat is that of all its equivalent wavevectors together. The modes nearest Γ also stand for the longer waves that the mesh misses, so their shares, and those of the lowest frequencies, depend on the mesh. The four-phonon rates are sampled at random, so the lifetime and share of a mode that is scattered mostly that way can be far off.", "Tunnelling between branches is in the conductivity, and is left out of the shares of the heat and of the medians.", "The grains' walls are taken to scatter every phonon. The values by axis within one grain have the bulk crystal's tunnelling.", "An element's sites are numbered in the order in which the structure lists them.", "The heat capacity and the diffusivity too are the vibrations' alone.", "Wavevectors q are in the reciprocal axes of the conventional cell.", "The remaining notes are on the crystal's structure and ground state.", "In our tests on oxides, the gap in r²SCAN with a U missed measured ones by 0.5 eV on average, and was about as often too wide as too narrow.", "r²SCAN+U can choose the wrong magnetic order, or give one to a crystal that really has none."], "caution": "Some of these results are doubtful; see the notes after them.", "structure": {"cell": {"a": 4.509, "b": 9.991, "c": 5.459, "beta": 97.06}, "sites": [["Fe", "4e", 0.3853, 0.1568, 0.5992], ["P", "4e", 0.1444, 0.6104, 0.3452], ["O", "2a", 0, 0, 0], ["O", "4e", 0.1114, 0.2004, 0.2603], ["O", "4e", 0.288, 0.5381, 0.1432], ["O", "4e", 0.3793, 0.6812, 0.524]], "relaxed_in": "r²SCAN+U (U = 2.5 eV on Fe)", "starting_structure": "a measured one from the Crystallography Open Database"}, "values": {"conductivity_W_per_m_K": 1.9, "conductivity_by_axis_W_per_m_K": {"a": 1.7, "b": 2.2, "c": 1.6}, "principal_conductivities_W_per_m_K": [1.6, 1.8, 2.2], "isotopically_pure_conductivity_W_per_m_K": 1.9, "conductivity_in_100_nm_grains_W_per_m_K": 1.7, "conductivity_by_axis_within_one_100_nm_grain_W_per_m_K": {"a": 1.6, "b": 1.8, "c": 1.5}, "frequency_below_which_heat_is_carried_in_100_nm_grains_cm-1": {"50%": 103, "90%": 294}, "percent_of_heat_by_the_lowest_three_branches_in_100_nm_grains": 42, "lattice_thermal_diffusivity_mm2_per_s": 0.76, "isochoric_heat_capacity_MJ_per_m3_K": 2.48, "heat_carriers": {"median_free_path_nm": 3.6, "median_speed_km_per_s": 2.6, "median_lifetime_ps": 1.4, "percent_of_heat_capacity_that_carries_half_the_heat": 1.7}, "frequency_below_which_heat_is_carried_cm-1": {"50%": 85, "90%": 260}, "percent_of_heat_by_frequency_cm-1": {"0 to 50": 36, "50 to 100": 21, "100 to 150": 12, "150 to 200": 12, "200 to 250": 8, "250 to 300": 3, "300 to 350": 1, "350 to 400": 1, "400 to 450": 1, "450 to 500": 0, "over 500": 5}, "percent_of_heat_by_branch": {"1": 18, "2": 21, "3": 11, "4": 3, "5": 4, "6": 3, "7 to 66": 39}, "modes_that_carry_the_most_heat": [{"branch": 1, "at": "q = (0, 1/5, 0)", "equivalent_wavevectors": 2, "frequency_cm-1": 25, "speed_km_per_s": 3.6, "lifetime_ps": 58, "percent_of_heat": 8.4}, {"branch": 3, "at": "q = (0, 1/5, 0)", "equivalent_wavevectors": 2, "frequency_cm-1": 50, "speed_km_per_s": 7.0, "lifetime_ps": 6.8, "percent_of_heat": 3.7}, {"branch": 2, "at": "q = (1/9, 0, 0)", "equivalent_wavevectors": 2, "frequency_cm-1": 37, "speed_km_per_s": 4.5, "lifetime_ps": 9.9, "percent_of_heat": 3.0}, {"branch": 2, "at": "q = (0, 0, 1/7)", "equivalent_wavevectors": 2, "frequency_cm-1": 34, "speed_km_per_s": 3.7, "lifetime_ps": 11, "percent_of_heat": 2.5}, {"branch": 2, "at": "q = (1/9, 1/5, −1/7)", "equivalent_wavevectors": 4, "frequency_cm-1": 44, "speed_km_per_s": 3.2, "lifetime_ps": 9.9, "percent_of_heat": 2.4}, {"branch": 2, "at": "q = (1/9, 0, 1/7)", "equivalent_wavevectors": 2, "frequency_cm-1": 48, "speed_km_per_s": 3.5, "lifetime_ps": 16, "percent_of_heat": 2.3}, {"branch": 2, "at": "q = (0, 1/5, 1/7)", "equivalent_wavevectors": 4, "frequency_cm-1": 48, "speed_km_per_s": 4.1, "lifetime_ps": 3.9, "percent_of_heat": 1.6}, {"branch": 2, "at": "q = (1/9, 1/5, 0)", "equivalent_wavevectors": 4, "frequency_cm-1": 44, "speed_km_per_s": 3.9, "lifetime_ps": 3.9, "percent_of_heat": 1.4}], "heat_capacity_weighted_anharmonic_linewidth_percent_of_frequency": 4.2, "cubic_forces_at_classical_thermal_displacements_percent_of_harmonic": 13, "four_phonon_percent_of_heat_carrying_phonons_scattering": 18, "tunnelling_percent_of_conductivity": 26}, "ground_state": {"method": "r²SCAN+U", "program": "dft", "energy_above_hull_meV_per_atom": 0, "magnetic_order": "antiferromagnetic"}, "notes_on_the_results": {"notes": ["The isotopes' scattering is by Tamura's formula, with each atom's density of modes from our own sum over 15,151 wavevectors, in place of phono3py's widths.", "The four-phonon rates are our own sum of the golden rule. Beside the quartic constants, their amplitude has the cubic ones in second order, which cancel much of the quartic term where stiff bonds swing.", "Resonances, which the three-phonon rates already count, are subtracted from the four-phonon ones, and a rate that then falls below zero is set to zero.", "The direction of the lowest principal value lies 26° from c.", "The conductivity would be 20% higher without four-phonon scattering, and unchanged in the relaxation-time approximation.", "Our own correction for the longest sound waves, which phono3py's mesh samples poorly, gives 9% of the conductivity.", "Tunnelling isn't calculated again for the mean values without four-phonon scattering, with one isotope of each element and in grains, but is held at 0.49 W/(m K).", "By the fitted force constants, the lowest optical mode at Γ is 68 cm⁻¹, with 80% of its kinetic energy on O (52% on O1 and 20% on O3) and 16% on Fe; and the lowest mode of the waves that double the cell, at q = (1/2, 0, 0), is 51 cm⁻¹, with 71% of its kinetic energy on O (43% on O1 and 19% on O3) and 21% on Fe.", "At 300 K its phonons are strongly damped. Heat then also shifts their frequencies, which is left out, and can change the value by a third or more.", "A separate calculation of its harmonic spectrum, by frozen waves, found no imaginary mode at its own wavevectors.", "The remaining notes are on the crystal's structure and ground state.", "Its volume ends 7% larger than in the measured structure from which it began, which is beyond the usual error."]}, "run_times": {"this_property": ["Drawing of randomly displaced supercells: 3 s on 4 vCPUs (AMD EPYC).", "r²SCAN+U single point, 74 runs (spin-polarised): from 32 s (66 atoms, 6 k-points) to 6.4 min (110 atoms, 8 k-points) on 16 vCPUs, summing to 2.1 h.", "PBEsol+U single point, 4 runs (22 atoms, spin-polarised): from 20 s (24 k-points, light settings) to 37 s (40 k-points) on 4 vCPUs (AMD EPYC), summing to 1.7 min.", "PBEsol+U single point (22 atoms, 168 k-points, spin-polarised): 30 s on 16 vCPUs (AMD EPYC).", "PBEsol+U search for the lowest filling of the orbitals, 2 runs (22 atoms, 12 k-points, spin-polarised, light settings): 20 to 45 s each on 4 vCPUs (AMD EPYC).", "PBEsol+U relaxation (22 atoms, 40 k-points, spin-polarised, 7 steps): 24 s on 16 vCPUs (AMD EPYC).", "PBEsol+U single point with band energies, 2 runs (22 atoms, 168 k-points, spin-polarised): 33 s (bands at 36 k-points) and 47 s (bands at 111 k-points) on 16 vCPUs (AMD EPYC).", "PBEsol+U DFPT permittivity and Born charges with their ground state (22 atoms, 40 k-points, spin-polarised): 4.2 min on 16 vCPUs (AMD EPYC).", "phono3py and our own script, phonon Boltzmann transport with three-phonon scattering and randomly sampled four-phonon processes, after a fit of force constants to given forces (22 atoms, 315 three-phonon q-points): 24 min on 16 vCPUs (AMD EPYC).", "Together these used 41 vCPU-hours."]}}